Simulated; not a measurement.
{"formula": "KHC4O4F2", "space_group": "Pbcm", "property": "phonon spectrum", "method": {"name": "harmonic phonons by finite displacements in r²SCAN+rVV10", "program": "Our DFT code for the forces and phonopy 4.13 for the dynamical matrices, with our own scripts for the force constants, their interpolation and the sums", "known_error": "In our tests of r²SCAN, 11 of 136 crystals with a measured structure had an imaginary mode, and in 7 crystals whose lowest mode was at 20i to 73i cm⁻¹, VASP's lay within 9 cm⁻¹ of it. Those tests had phonopy's usual interpolation, and not this one, which hasn't been tested against measurement. It's least sure for the softest sound waves, which it can make too stiff or too soft, above all in layers, chains or molecules."}, "notes": ["The force constants are from frozen waves at 8 distinct wavevectors, on a superlattice that is at least 9 Å across.", "The LO–TO splitting is from Born charges and ε∞ found by perturbation theory in our DFT code with r²SCAN.", "The zone's boundary is listed only where a wave doubles the cell.", "A negative frequency is an imaginary one.", "Wavevectors q are in the reciprocal axes of the conventional cell.", "The remaining notes are on the crystal's structure and ground state.", "The gap in r²SCAN+rVV10 is typically 20 to 30% too narrow, by our tests."], "caution": "Some of these results are doubtful; see the notes after them.", "structure": {"cell": {"a": 4.547, "b": 8.014, "c": 15.363}, "sites": [["K", "4c", 0.21, 0.25, 0], ["H", "4d", 0.4446, 0.185, 0.25], ["C", "8e", 0.1492, 0.5023, 0.2063], ["C", "8e", 0.3375, 0.5943, 0.1428], ["O", "8e", 0.2785, 0.5788, 0.065], ["O", "8e", 0.4508, 0.1842, 0.1722], ["F", "8e", 0.0504, 0.5949, 0.6673]], "relaxed_in": "r²SCAN+rVV10", "starting_structure": "a measured one from the Crystallography Open Database"}, "values": {"has_imaginary_modes": true, "most_imaginary_frequency_cm-1": -200, "most_imaginary_at": "q = (1/2, 0, 0)", "highest_frequency_cm-1": 1758, "optical_frequencies_at_gamma_cm-1": [-161, -158, -103, 25, 32, 40, 52, 57, 62, 81, 84, 88, 90, 92, 93, 94, 100, 106, 107, 111, 122, 124, 125, 127, 130, 132, 132, 132, 144, 150, 150, 151, 153, 155, 156, 159, 161, 162, 162, 168, 176, 180, 189, 193, 195, 196, 221, 231, 296, 296, 299, 299, 319, 321, 324, 324, 325, 326, 327, 328, 392, 396, 396, 398, 398, 401, 403, 403, 408, 439, 439, 440, 440, 548, 549, 549, 550, 605, 605, 606, 607, 610, 610, 616, 617, 782, 782, 785, 785, 800, 800, 803, 803, 865, 867, 870, 893, 894, 896, 896, 953, 1033, 1033, 1036, 1037, 1186, 1186, 1197, 1198, 1215, 1217, 1217, 1218, 1224, 1226, 1228, 1228, 1401, 1401, 1407, 1407, 1427, 1428, 1450, 1539, 1632, 1638, 1643, 1643, 1673, 1673, 1677, 1678, 1702, 1704, 1711, 1722, 1745, 1748, 1758, 1758], "frequencies_at_zone_boundary_cm-1": {"q = (1/2, 0, 0)": [-200, -188, -160, -88, 37, 40, 47, 48, 49, 52, 55, 67, 73, 75, 81, 94, 94, 94, 100, 104, 104, 112, 113, 115, 123, 128, 129, 131, 132, 133, 135, 138, 138, 139, 139, 141, 145, 146, 146, 150, 155, 156, 156, 167, 167, 174, 183, 184, 198, 204, 212, 283, 296, 297, 297, 297, 326, 326, 326, 326, 328, 331, 332, 332, 395, 395, 397, 398, 402, 402, 403, 406, 438, 438, 439, 440, 550, 550, 550, 552, 606, 606, 606, 607, 611, 611, 613, 613, 782, 782, 784, 785, 801, 801, 803, 803, 856, 858, 862, 887, 893, 894, 897, 899, 1033, 1033, 1034, 1034, 1191, 1191, 1204, 1206, 1219, 1220, 1225, 1227, 1231, 1231, 1232, 1232, 1407, 1408, 1410, 1411, 1417, 1421, 1425, 1438, 1632, 1636, 1645, 1653, 1675, 1676, 1680, 1682, 1705, 1711, 1714, 1722, 1744, 1747, 1750, 1753], "q = (1/2, 0, 1/2)": [-194, -194, -120, -120, 40, 40, 42, 42, 51, 51, 62, 62, 76, 76, 80, 80, 102, 102, 103, 103, 108, 108, 108, 108, 127, 127, 128, 128, 133, 133, 135, 135, 138, 138, 142, 142, 144, 144, 147, 147, 163, 163, 164, 164, 168, 168, 178, 178, 201, 201, 249, 249, 296, 296, 297, 297, 326, 326, 326, 326, 330, 330, 332, 332, 396, 396, 397, 397, 402, 402, 405, 405, 438, 438, 440, 440, 550, 550, 550, 550, 606, 606, 607, 607, 611, 611, 613, 613, 782, 782, 785, 785, 801, 801, 803, 803, 857, 857, 874, 874, 894, 894, 898, 898, 1033, 1033, 1034, 1034, 1191, 1191, 1205, 1205, 1220, 1220, 1226, 1226, 1231, 1231, 1232, 1232, 1407, 1407, 1410, 1410, 1419, 1419, 1432, 1432, 1634, 1634, 1649, 1649, 1676, 1676, 1680, 1680, 1708, 1708, 1718, 1718, 1746, 1746, 1752, 1752], "q = (1/2, 1/2, 0)": [-177, -177, -142, -142, 42, 42, 54, 54, 62, 62, 73, 73, 74, 74, 83, 83, 86, 86, 87, 87, 101, 101, 114, 114, 123, 123, 124, 124, 135, 135, 138, 138, 139, 139, 142, 142, 147, 147, 152, 152, 156, 156, 158, 158, 175, 175, 186, 186, 203, 203, 238, 238, 296, 296, 298, 298, 326, 326, 326, 326, 330, 330, 332, 332, 395, 395, 398, 398, 403, 403, 404, 404, 439, 439, 439, 439, 550, 550, 551, 551, 606, 606, 607, 607, 612, 612, 612, 612, 783, 783, 783, 783, 802, 802, 802, 802, 858, 858, 872, 872, 895, 895, 896, 896, 1033, 1033, 1034, 1034, 1196, 1196, 1197, 1197, 1227, 1227, 1227, 1227, 1228, 1228, 1229, 1229, 1409, 1409, 1410, 1410, 1421, 1421, 1428, 1428, 1639, 1639, 1642, 1642, 1677, 1677, 1679, 1679, 1711, 1711, 1715, 1715, 1748, 1748, 1750, 1750], "q = (0, 1/2, 0)": [-170, -170, 29, 29, 49, 49, 58, 58, 59, 59, 77, 77, 78, 78, 85, 85, 87, 87, 91, 91, 103, 103, 103, 103, 111, 111, 126, 126, 131, 131, 132, 132, 153, 153, 155, 155, 158, 158, 163, 163, 169, 169, 176, 176, 190, 190, 194, 194, 199, 199, 296, 296, 298, 298, 319, 319, 324, 324, 325, 325, 326, 326, 327, 327, 396, 396, 398, 398, 402, 402, 404, 404, 439, 439, 439, 439, 549, 549, 550, 550, 606, 606, 606, 606, 613, 613, 614, 614, 784, 784, 785, 785, 801, 801, 802, 802, 864, 864, 894, 894, 897, 897, 910, 910, 1034, 1034, 1035, 1035, 1194, 1194, 1197, 1197, 1220, 1220, 1222, 1222, 1224, 1224, 1227, 1227, 1405, 1405, 1407, 1407, 1436, 1436, 1476, 1476, 1635, 1635, 1647, 1647, 1675, 1675, 1678, 1678, 1703, 1703, 1716, 1716, 1748, 1748, 1753, 1753], "q = (1/2, 1/2, 1/2)": [-157, -157, -157, -157, 46, 46, 46, 46, 69, 69, 69, 69, 77, 77, 77, 77, 87, 87, 87, 87, 106, 106, 106, 106, 122, 122, 122, 122, 136, 136, 136, 136, 141, 141, 141, 141, 149, 149, 149, 149, 167, 167, 167, 167, 176, 176, 176, 176, 219, 219, 219, 219, 297, 297, 297, 297, 326, 326, 326, 326, 331, 331, 331, 331, 397, 397, 397, 397, 403, 403, 403, 403, 439, 439, 439, 439, 550, 550, 550, 550, 606, 606, 606, 606, 612, 612, 612, 612, 783, 783, 783, 783, 802, 802, 802, 802, 865, 865, 865, 865, 896, 896, 896, 896, 1034, 1034, 1034, 1034, 1197, 1197, 1197, 1197, 1227, 1227, 1227, 1227, 1229, 1229, 1229, 1229, 1409, 1409, 1409, 1409, 1425, 1425, 1425, 1425, 1641, 1641, 1641, 1641, 1678, 1678, 1678, 1678, 1713, 1713, 1713, 1713, 1748, 1748, 1748, 1748], "q = (0, 0, 1/2)": [-135, -135, 14, 14, 19, 19, 46, 46, 51, 51, 65, 65, 75, 75, 84, 84, 100, 100, 105, 105, 112, 112, 116, 116, 120, 120, 131, 131, 133, 133, 146, 146, 149, 149, 156, 156, 158, 158, 161, 161, 170, 170, 176, 176, 193, 193, 196, 196, 209, 209, 296, 296, 298, 298, 321, 321, 324, 324, 326, 326, 328, 328, 393, 393, 397, 397, 397, 397, 403, 403, 408, 408, 439, 439, 439, 439, 549, 549, 550, 550, 605, 605, 606, 606, 610, 610, 617, 617, 782, 782, 785, 785, 800, 800, 803, 803, 866, 866, 894, 894, 896, 896, 953, 953, 1033, 1033, 1036, 1036, 1186, 1186, 1198, 1198, 1217, 1217, 1218, 1218, 1225, 1225, 1228, 1228, 1401, 1401, 1407, 1407, 1427, 1427, 1539, 1539, 1635, 1635, 1643, 1643, 1673, 1673, 1677, 1677, 1707, 1707, 1721, 1721, 1747, 1747, 1758, 1758], "q = (0, 1/2, 1/2)": [26, 26, 26, 26, 45, 45, 45, 45, 57, 57, 57, 57, 81, 81, 81, 81, 89, 89, 89, 89, 96, 96, 96, 96, 124, 124, 124, 124, 134, 134, 134, 134, 144, 144, 144, 144, 158, 158, 158, 158, 175, 175, 175, 175, 194, 194, 194, 194, 264, 264, 264, 264, 298, 298, 298, 298, 325, 325, 325, 325, 328, 328, 328, 328, 398, 398, 398, 398, 403, 403, 403, 403, 439, 439, 439, 439, 550, 550, 550, 550, 606, 606, 606, 606, 613, 613, 613, 613, 784, 784, 784, 784, 801, 801, 801, 801, 886, 886, 886, 886, 899, 899, 899, 899, 1035, 1035, 1035, 1035, 1195, 1195, 1195, 1195, 1221, 1221, 1221, 1221, 1226, 1226, 1226, 1226, 1405, 1405, 1405, 1405, 1458, 1458, 1458, 1458, 1641, 1641, 1641, 1641, 1676, 1676, 1676, 1676, 1710, 1710, 1710, 1710, 1751, 1751, 1751, 1751]}, "dispersion_cm-1": {"(ζ, 0, 0)": {"ζ = 0": [-161, -158, -103, 0, 0, 0, 25, 32, 40, 52, 57, 62, 81, 84, 88, 90, 92, "…", 1722, 1746, 1748, 1758, 1758], "ζ = 1/4*": [-175, -158, -146, 23, 31, 47, 54, 57, 58, 65, 71, 76, 80, 82, 83, "…", 1723, 1747, 1747, 1751, 1755], "ζ = 1/2": [-200, -188, -160, -88, 37, 40, 47, 48, 49, 52, 55, 67, 73, 75, 81, "…", 1722, 1744, 1747, 1750, 1753]}, "(0, ζ, 0)": {"ζ = 0": [-161, -158, -103, 0, 0, 0, 25, 32, 40, 52, 57, 62, 81, 84, 88, 90, 93, "…", 1722, 1745, 1748, 1758, 1758], "ζ = 1/4*": [-167, -163, -34, 17, 32, 36, 38, 39, 41, 59, 64, 66, 81, 83, 83, "…", 1720, 1746, 1750, 1754, 1757], "ζ = 5/12*": [-170, -168, 26, 31, 44, 51, 52, 54, 59, 62, 71, 78, 78, 79, 80, "…", 1717, 1747, 1750, 1752, 1754], "ζ = 1/2": [-170, -170, 29, 29, 49, 49, 58, 58, 59, 59, 77, 77, 78, 78, 85, 85, 87, 87, 91, 91, 103, 103, 103, 103, 111, 111, 126, 126, 131, 131, "…", 1678, 1678, 1703, 1703, 1716, 1716, 1748, 1748, 1753, 1753]}, "(0, 0, ζ)": {"ζ = 0": [-158, -103, 0, 0, 0, 25, 32, 40, 52, 57, 62, 81, 84, 88, 90, 91, 92, "…", 1722, 1745, 1748, 1758, 1758], "ζ = 1/4*": [-152, -113, 7, 10, 21, 24, 28, 42, 56, 58, 59, 75, 78, 81, 85, "…", 1722, 1746, 1748, 1758, 1758], "ζ = 1/2": [-135, -135, 14, 14, 19, 19, 46, 46, 51, 51, 65, 65, 75, 75, 84, 84, 100, 100, 105, 105, 112, 112, 116, 116, 120, 120, 131, 131, 133, 133, "…", 1677, 1677, 1707, 1707, 1721, 1721, 1747, 1747, 1758, 1758]}}, "density_of_states": {"bin_width_cm-1": 100, "percent_of_modes": [11, 20, 5, 9, 6, 3, 6, 3, 8, 1, 3, 2, 6, 0, 5, 0, 6, 6], "percent_imaginary": 2.3}, "mean_frequency_cm-1": null, "zero_point_energy_meV_per_atom": null, "vibrational_entropy_J_per_K_mol_atoms": null, "isochoric_heat_capacity_J_per_K_mol_atoms": null}, "ground_state": {"method": "r²SCAN+rVV10", "program": "our DFT code", "energy_above_hull_meV_per_atom": 270, "magnetic_order": "none"}, "notes_on_the_results": {"notes": ["For the interpolation, each force constant, apart from the dipoles' part, which is summed by Ewald's method, is shared among its pair's periodic images, with weights that fall as the seventh power of their distance, and the shares are then adjusted to meet Born and Huang's conditions of rotational invariance and zero stress. That leaves the modes at the superlattice's own wavevectors as they were calculated.", "There are imaginary modes at 7 of the 8 wavevectors that were calculated. The lowest calculated mode is 200i cm⁻¹ at q = (1/2, 0, 0). It has 55% of its kinetic energy on H, 19% on O and 17% on C. H moves furthest. So the crystal would distort at 0 K, unless zero-point motion prevents it. Heat can make such a structure stable, which harmonic phonons can't show.", "The optical frequencies at Γ are without the shift of the longitudinal modes, which takes none above the highest.", "The sums over the modes don't count as values, since they need every mode to be real. With every imaginary mode, which is 2.3% of all, taken as a real one of the same size, the sums over the zone give a mean frequency of 647 cm⁻¹, a zero-point energy of 120.2 meV per atom, and at 298 K an entropy of 17.8 and a heat capacity of 14.3 J/(K·mol of atoms). The lowest gap in the spectrum runs from 409 to 437 cm⁻¹.", "The dispersion's lines are in the reciprocal axes of the conventional cell, and run from Γ up to the wave that doubles the primitive cell. A point with * is interpolated, which is least sure for the lowest branches, and can make a real mode imaginary, or an imaginary one real. At ζ = 0 the longitudinal modes have their shift for that direction. On a superlattice under 10 Å across, a low mode with * can be off by half or more, as one was in our test of HfVGe. Only the lowest and the highest modes are listed, and … stands for the rest."]}, "run_times": {"this_property": ["Our DFT code, r²SCAN+rVV10 single point, 168 runs: from 12 s (48 atoms, 48 k-points) to 1.8 min (96 atoms, 24 k-points) on 16 vCPUs, summing to 2.2 h.", "Our DFT code, r²SCAN DFPT permittivity and Born charges with their ground state (48 atoms, 16 k-points, further k-points of its own for the field's response): 38 s on 16 vCPUs (Intel Xeon).", "phonopy, phonon spectrum and thermal properties from given force constants (48 atoms): 30 s on 4 vCPUs (Intel Xeon).", "phonopy, phonon spectrum and thermal properties from given force constants (48 atoms): 3.4 min on 1 vCPU (Intel Xeon).", "phonopy, phonon density of states from given force constants (48 atoms): 22 s on 1 vCPU (Intel Xeon).", "phonopy, phonon dispersion from given force constants (48 atoms): 5 s on 1 vCPU (Intel Xeon).", "Together these used 36 vCPU-hours."]}}